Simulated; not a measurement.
{"formula": "BaSe3", "space_group": "P2_12_12", "property": "Bader charges", "method": {"name": "r²SCAN+rVV10, with Bader's analysis of the density", "program": "our DFT code", "known_error": "In our tests on over 100 crystals, our DFT code's and VASP's mean charges of an element differed by 0.01 e in the median, and by about 0.3 e at most, in perchlorates, where our DFT code's match a calculation with all the electrons."}, "notes": ["Sites are numbered by element in the order of the structure's list, and are given only where an element's atoms differ by 0.05 e or more.", "A Bader charge is not an oxidation state: in a salt it's usually smaller, and in an alloy it also counts how the atoms share the space.", "Our own script averages the atoms' charges, and gives any maximum of the density on a bond between two like atoms of a non-metal or metalloid to those atoms."], "caution": "The crystal's structure or ground state is in some doubt; see the notes after the results.", "structure": {"cell": {"a": 8.625, "b": 10.476, "c": 5.327}, "sites": [["Ba", "2a", 0, 0, -0.0057], ["Ba", "2b", 0, 0.5, 0.0068], ["Se", "4c", 0.1711, 0.7814, 0.4207], ["Se", "4c", 0.2479, 0.7496, 0.9941], ["Se", "4c", 0.2421, 0.0021, 0.4829]], "relaxed_in": "r²SCAN+rVV10", "starting_structure": "a guess, made by putting other elements into another crystal's structure, and relaxing or resizing it with learned potentials"}, "values": {"mean_charges_e": {"Ba": 1.48, "Se": -0.49}, "charges_of_unlike_sites_e": {"Se1": -0.16, "Se2": -0.67, "Se3": -0.65}, "mean_basin_volumes_Å3": {"Ba": 27.4, "Se": 31.0}}, "ground_state": {"method": "r²SCAN+rVV10", "program": "our DFT code", "energy_above_hull_meV_per_atom": 53, "magnetic_order": "none"}, "notes_on_the_results": {"notes": ["The remaining notes are on the crystal's structure and ground state.", "The crystal lies 53 meV per atom above another structure of this formula, a measured one (COD 7221478) in space group P-42_1m.", "At its size, the gap in r²SCAN+rVV10 is typically 20 to 40% too narrow, by our tests, and can be under half the real one."]}, "run_times": {"this_property": ["Our DFT code, r²SCAN+rVV10 single point with Bader charges (16 atoms, 90 k-points): 22 s on 16 vCPUs (AMD EPYC)."]}}